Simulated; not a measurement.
{"formula": "Sr2Cu4Zn5", "space_group": "C2/m", "property": "relaxed structure and formation energy", "method": {"name": "r²SCAN", "program": "dft", "known_error": "On alloys and other crystals with few anions or none in our tests, it missed measured formation enthalpies by 0.05 eV per atom and volumes by 1.5% on average. Its competing phases and elements may have used any of our builds. Put on one zero, their energies agreed within 0.13 meV per atom in nine of ten, but about one magnetic run in fifty ended in another state."}, "notes": ["A learned potential took the relaxation's first steps, and DFT finished it. No distortion of lower symmetry was looked for, except any that an order of spins or orbitals brings, so the crystal may be unstable against one.", "The hull is built from a list of measured and predicted phases of these elements, in the same method. Most of those were relaxed by a learned potential and then loosely by DFT, which in a few left the potential's cell as it was.", "In our tests the cohesive energies of 22 transition metals missed by 0.4 eV per atom on average, and a compound carries its elements' errors in proportion.", "The states at the Fermi level are averaged over about 0.1 eV.", "A label such as Cu1 counts that element's sites, in the structure's order.", "The formation energy is relative to fcc Sr (ferromagnetic in r²SCAN, unlike the real metal; the moments lower that metal by about 8 meV per Sr atom), fcc Cu and hcp Zn.", "Our list of phases has no other structure of this formula, so none was compared."], "values": {"formation_energy_eV_per_atom": -0.109, "energy_above_hull_meV_per_atom": 92, "cohesive_energy_eV_per_atom": 2.52, "band_gap_eV": 0.0, "states_at_fermi_level_per_eV_per_atom": 0.4, "unenhanced_sommerfeld_coefficient_mJ_per_K2_per_mol_of_atoms": 0.94, "density_g_per_cm3": 6.01, "volume_Å3_per_atom": 19.01, "magnetic_order": "none", "dimensions_of_bonding": 3, "is_polar": false, "nearest_neighbours_Å": {"Cu–Cu": 2.38, "Cu–Zn": 2.45, "Sr–Cu": 3.1}, "neighbours": {"Sr": "6 Cu (2 at 3.10, 2 at 3.19 and 2 at 3.22 Å) and 10 Zn at 3.42 to 3.71 Å", "Cu1": "3 Cu (1 at 2.39 and 2 at 2.98 Å), 5 Zn (2 at 2.45, 1 at 2.59 and 2 at 2.62 Å) and 3 Sr (1 at 3.19 and 2 at 3.22 Å)", "Cu2": "2 Cu at 2.38 and 2.39 Å, 4 Zn (2 at 2.46 and 2 at 2.58 Å) and 3 Sr (2 at 3.10 and 1 at 3.19 Å)", "Zn1": "2 Cu at 2.59 Å, 4 Zn at 2.64 Å and 4 Sr at 3.51 Å", "Zn2": "4 Cu at 2.45 to 2.62 Å, 3 Zn (1 at 2.63, 1 at 2.64 and 1 at 2.66 Å) and 4 Sr (2 at 3.42, 1 at 3.59 and 1 at 3.71 Å) [1 more Zn at 3.58 Å]"}, "shortest_distances_of_other_pairs_Å": {"Sr–Sr": 3.99}, "lowest_mixture_of_other_formulas": [{"formula": "SrCu2Zn3", "space_group": "Cmcm", "share_of_atoms": 0.818, "formation_energy_eV_per_atom": -0.209, "structure_is_from": "Alexandria"}, {"formula": "SrCu2Zn", "space_group": "R-3m", "share_of_atoms": 0.182, "formation_energy_eV_per_atom": -0.161, "structure_is_from": "OQMD"}], "energy_above_that_mixture_meV_per_atom": 92}, "structure": {"cell": {"a": 12.544, "b": 5.291, "c": 7.932, "beta": 127.4}, "sites": [["Sr", "4i", 0.276, 0, 0.7102], ["Cu", "4i", 0.228, 0, 0.0614], ["Cu", "4i", 0.3869, 0, 0.4397], ["Zn", "2a", 0, 0, 0], ["Zn", "8j", 0.0464, 0.2515, 0.7624]], "relaxed_in": "r²SCAN", "before_relaxation": {"source": "a calculated one from the Alexandria database", "space_group": "C2/m", "cell": {"a": 12.614, "b": 5.371, "c": 8.068, "beta": 127.36}, "sites": [["Sr", "4i", 0.2784, 0, 0.7148], ["Cu", "4i", 0.2281, 0, 0.0598], ["Cu", "4i", 0.3841, 0, 0.438], ["Zn", "2a", 0, 0, 0], ["Zn", "8j", 0.0442, 0.2499, 0.7585]]}}, "notes_on_the_results": {"notes": ["No lower state came from starting with parallel spins."]}, "run_times": {"relaxation_and_ground_state": ["The learned potential PET-MAD, first guess at the structure, which DFT may not use (11 atoms): 10 s on 4 vCPUs (Intel Xeon).", "r²SCAN single point, 2 runs (11 atoms): 13 s (45 k-points, spin-polarised) and 17 s (180 k-points, light settings) on 4 vCPUs.", "r²SCAN single point, 3 runs (11 atoms): from 7 s (480 k-points) to 14 s (180 k-points, spin-polarised, light settings) on 16 vCPUs, summing to 28 s.", "r²SCAN relaxation (11 atoms, 192 k-points, 5 steps): 11 s on 16 vCPUs (AMD EPYC).", "r²SCAN single point with band energies (11 atoms, 240 k-points, bands at 328 k-points): 12 s on 16 vCPUs (AMD EPYC).", "Together these used 16 vCPU-minutes."]}}